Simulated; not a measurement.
{"property": "capture of carriers at a defect's level", "host": "wurtzite GaN", "formula": "GaN", "space_group": "P6_3mc", "defect": "Li on a site of Ga next to O on a site of N", "symbol": "Li_Ga–O_N", "level": "(0/-1)", "series": ["Capture at the levels of Li_Ga–O_N in wurtzite GaN", "Capture at the (0/-1) level of Li_Ga in wurtzite GaN, alone and with a neighbouring defect", "Capture at the (0/-1) level of O_N in wurtzite GaN, alone and with a neighbouring defect"], "method": "Every value is calculated by DFT, and not measured, in our plane-wave PAW DFT code. Each is under its method's name: the screened hybrid HSE06; DD-r²SCAN, which is r²SCAN with a share of 1/ε∞ = 0.184 of unscreened exact exchange; the middle-range hybrid HISS; or plain r²SCAN, whose gap is too narrow. The cell has 156 sites, on r²SCAN's lattice, with one mean-value k-point and smooth cutoffs centred on 510 eV (HSE06 and HISS) and 540 eV (DD-r²SCAN and r²SCAN). Each charge's start came from a search of many sites, shapes and spins in r²SCAN and HSE06, on an earlier build. HSE06 relaxed those starts. To find two states that a downhill path joins, one charge's structure is then given the other charge and relaxed. Each method relaxed both states at those spins, and followed each along the line through the minima, with closed shells kept unpolarised. Lower electronic states were searched for at both minima's structures, and not at the other points. The points take a looser SCF tolerance than the default, which moved a test's energy by under 0.2 meV. Where the carrier leaves its orbital on the defect, the difference of the two curves is extended as a straight line. Levels have Kumagai and Oba's correction (Phys. Rev. B 89, 195205), and count from that method's own band edges. The ions beyond the cell are added, as a second vibration that a point charge displaces, to the relaxation energies, Huang–Rhys factors, light, barriers and cross-sections. Cross-sections follow Alkauskas, Yan and Van de Walle (Phys. Rev. B 90, 075202), on each method's anharmonic curves. All take HSE06's electron–phonon coupling with the bands within 26 meV of the edge, uncorrected for the cell's charge, and a point charge's Sommerfeld factor at HSE06's harmonic mean mass. That analysis is by our own code. There is no spin–orbit coupling, dispersion term, vibrational entropy or narrowing of the gap by vibrations.", "lab_check": {"result": "This kind missed most of the marks that were set before it was compared with measurements. Only its levels passed. The figures are HSE06's, mostly for Si, Ge and GaN, and no gate oxide or silicon nitride was checked.", "levels": "Passed in HSE06 and DD-r²SCAN, and missed in the other two. 55 of 57 were found, and missed by 0.13 eV on average (10% of the gap), and by up to 0.67. DD-r²SCAN's missed by 0.13, HISS's by 0.18 and r²SCAN's by 0.28. Differences within a host missed by 0.14 eV, which is 90% of their mean size, though those over 0.2 eV had the right sign in 93% of pairs. The only three in oxides (Ga₂O₃ and ZnO) were all about 0.4 eV too shallow (34 to 71% of their depth). HSE06's gaps of GaN and AlN are 8% too narrow, and the other hybrids' 5 to 16% too wide. Oxides' gaps may be further off.", "relaxation_energies": "Missed. 20 were too large by 0.17 eV on average (53% of the measured mean), as an offset and not a factor, and the other hybrids' were larger still. In GaN about 0.07 eV of that comes from how the measured ones are defined. Changes within a host were good to 28%, and those over 0.1 eV had the right sign in 96% of pairs. Ten phonon energies were 37% too low, largely as they leave out the ions beyond the cell.", "light": "Missed. All 16 energies were too low, by 0.45 eV on average (17%; DD-r²SCAN's missed by 12% and HISS's by 11%) and by up to 1.3 in ZnO, though changes over 0.2 eV within a host all had the right sign. Ten widths in GaN were within 11% on average, but their order was unreliable.", "cross_sections": "Missed badly. 30 of 44 got a value. The 16 that release under three times their relaxation energy were off by a median factor of 10, and by up to 10⁵. The other 14 were off by a median factor of about 6,000, and by up to 10¹⁰ or more, nearly all too low, as were all 7 at attractive centres.", "barriers": "Missed. The cross-sections' own had a value for only 11, which missed by 0.02 eV on average, or as much as their size. Of the 16 classical barriers on the curves, 8 were under 0.1 eV, and the rest were 0.12 to 2.3 eV. So a high barrier or a small cross-section here doesn't show that the real capture is slow."}, "known_error": "A random sample, of 69 levels of 25 defects, was repeated in HSE06 in a cell about twice as large, at one k-point. In gaps over 2 eV the levels moved by 0.3% of the gap on average, the relaxation energies by 1.5% of their mean and the barriers by 5% of theirs. In narrower gaps those were 1.3%, 7% and 27%, the last mostly in a few cases. Cross-sections typically moved under twofold, but at worst by over 10⁵ (in Ge). By the later, fuller set of those repeats, about one in nine distances between the minima, and one in seven Huang–Rhys factors, moved by 10% or more. Searching 26 crossings in all coordinates changed their barriers by about 20% of their mean, and lowered 5 by over 0.1 eV. In a small cell, VASP's HSE06 repeated 172 sums of the two relaxation energies to 0.3% of their mean in the wider gaps, and to 0.5% in the narrower. In one more it ended in another electronic state, and was 55% higher. A barrier that rests on an extended curve is rough. Searching 61 defects again, with three times the random moves, found a lower state at 7 of their 183 stable charges (4%).", "definitions": "Q is the mass-weighted distance along the straight line from the higher charge's minimum (x = 0) to the lower's (x = 1). A charge's relaxation energy is its energy at the other's structure above its own minimum. Its phonon energy is from the cell's curvature along Q about that minimum, and its Huang–Rhys factor counts the phonons in its relaxation. A barrier on the curves is the least classical energy at which the two states meet, with the carrier at its band's edge. Tunnelling or a crossing off the line can make a real activation energy far lower, and a repulsive centre's field adds to it. Marcus's is (released − λ)²/4λ, for the mean relaxation energy λ, where the two are within twofold. A capture is inverted if it releases more than the final charge's relaxation energy. Light's energies are vertical ones, between the level and that band's edge. They're given where they lie in the gap and both charges keep the carrier on the defect, and don't show that it glows. A width is at half height, for a Gaussian. It takes one vibration along the line for all those in the cell, and so is narrower than they would give wherever soft and stiff ones both take part. A cross-section is for direct capture by many phonons alone, into one final structure, and is the coefficient over √(3kT/m), with the density-of-states mass. It leaves out capture through excited or hydrogen-like states, other vibrations, Auger capture and light, so a real one can be far larger. The carrier is taken to be in its band, though many oxides trap holes by themselves. A host's atom between the sites, with an empty site beside it, has sometimes just swung aside by about 1 Å, with its bonds whole. A small v is a vacancy.", "band_gap_eV": {"HSE06": 3.21, "DD-r²SCAN": 3.69, "HISS": 4.06, "r²SCAN": 2.36}, "level_above_valence_band_eV": {"HSE06": 0.72, "DD-r²SCAN": 1.01, "HISS": 1.14, "r²SCAN": 0.29}, "distance_between_the_minima_u½Å": {"HSE06": 1.86, "DD-r²SCAN": 1.9, "HISS": 2.0, "r²SCAN": 1.31}, "longest_move_of_an_atom_Å": {"HSE06": 0.26, "DD-r²SCAN": 0.27, "HISS": 0.3, "r²SCAN": 0.17}, "part_of_each_relaxation_energy_from_ions_beyond_the_cell_eV": 0.14, "states": [{"charge": 0, "net_spin_μB": 1, "structure_in_HSE06": "One Li lies on a 4-fold site of Ga, with 3 N at 1.95 to 2.44 Å and 1 O at 2.01 Å. One O lies on a 4-fold site of N, with 3 Ga at 1.95 to 1.97 Å and 1 Li at 2.01 Å. Those two atoms are 2.01 Å apart.", "relaxation_is_a_rough_one_from_an_extended_curve_in": "HSE06, DD-r²SCAN and r²SCAN", "relaxation_energy_eV": {"HSE06": 0.61, "DD-r²SCAN": 0.69, "HISS": 0.85, "r²SCAN": 0.31}, "phonon_energy_meV": {"HSE06": 35, "DD-r²SCAN": 36, "HISS": 38, "r²SCAN": 26}, "Huang_Rhys_factor": {"HSE06": 15.0, "DD-r²SCAN": 17.0, "HISS": 20.0, "r²SCAN": 7.8}}, {"charge": -1, "net_spin_μB": 0, "structure_in_HSE06": "One Li lies on a 4-fold site of Ga, with 3 N at 2.00 to 2.02 Å and 1 O at 2.16 Å. One O lies on a 4-fold site of N, with 3 Ga at 1.94 to 1.95 Å and 1 Li at 2.16 Å. Those two atoms are 2.16 Å apart.", "relaxation_energy_eV": {"HSE06": 0.83, "DD-r²SCAN": 0.87, "HISS": 0.96, "r²SCAN": 0.5}, "phonon_energy_meV": {"HSE06": 45, "DD-r²SCAN": 45, "HISS": 46, "r²SCAN": 44}, "Huang_Rhys_factor": {"HSE06": 17.0, "DD-r²SCAN": 18.0, "HISS": 19.0, "r²SCAN": 9.8}}], "electron_capture": {"reaction": "Li_Ga–O_N(0) + e⁻ → Li_Ga–O_N(-1)", "centre": "neutral", "energy_released_eV": {"HSE06": 2.49, "DD-r²SCAN": 2.68, "HISS": 2.92, "r²SCAN": 2.07}, "Marcus's_barrier_eV": {"HSE06": 1.1, "DD-r²SCAN": 1.16, "HISS": 1.12, "r²SCAN": 1.72}, "emitted_light_eV": {"HSE06": 1.66, "DD-r²SCAN": 1.81, "HISS": 1.96, "r²SCAN": 1.57}, "its_width_at_0_K_eV": {"HSE06": 0.48, "DD-r²SCAN": 0.48, "HISS": 0.5, "r²SCAN": 0.44}, "absorbed_light_that_frees_the_carrier_eV": {"HISS": 3.76}, "doubts_on_the_cross_section": "In HSE06 the capture releases over three times its relaxation energy, where one vibration gives far too little, and other routes usually take over. The coupling along the line is very weak, as it is where symmetry forbids it, so other vibrations, or a band just past the edge, may carry the capture.", "direct_multiphonon_cross_section_at_300_K_cm²": {"HSE06": "under 1e-24", "DD-r²SCAN": "under 1e-24", "HISS": "under 1e-24", "r²SCAN": "under 1e-24"}, "in_HSE06": {"coupling_eV_per_u½Å": 0.0003, "coupling_taken_at": "Li_Ga–O_N(0)", "Sommerfeld_factor_at_300_K": 1.0}}, "hole_capture": {"reaction": "Li_Ga–O_N(-1) + h⁺ → Li_Ga–O_N(0)", "centre": "attractive", "energy_released_eV": {"HSE06": 0.72, "DD-r²SCAN": 1.01, "HISS": 1.14, "r²SCAN": 0.29}, "barrier_rests_on_an_extended_curve_in": "HSE06, DD-r²SCAN, HISS and r²SCAN", "barrier_on_the_curves_eV": {"HSE06": 0.01, "DD-r²SCAN": 0.05, "HISS": 0.04, "r²SCAN": 0.0}, "Marcus's_barrier_eV": {"HSE06": 0.0, "DD-r²SCAN": 0.02, "HISS": 0.02, "r²SCAN": 0.01}, "emitted_light_eV": {"HISS": 0.3}, "absorbed_light_that_frees_the_carrier_eV": {"HSE06": 1.55, "DD-r²SCAN": 1.88, "HISS": 2.1, "r²SCAN": 0.79}, "doubts_on_the_cross_section": "A value over 3.2e-14 cm² passes what s-wave scattering allows at 300 K, so it only shows that the capture is very fast.", "direct_multiphonon_cross_section_at_300_K_cm²": {"HSE06": 3.6e-14, "DD-r²SCAN": 1.4e-14, "HISS": 1.9e-14, "r²SCAN": 2.6e-14}, "its_range_among_the_hybrids_in_decades": 0.4, "in_HSE06": {"coupling_eV_per_u½Å": 0.017, "coupling_taken_at": "Li_Ga–O_N(0)", "Sommerfeld_factor_at_300_K": 12.0, "coefficient_at_300_K_cm³_per_s": 3.6e-07, "cross_section_cm²": {"150 K": 7.3e-14, "450 K": 2.3e-14}, "its_activation_energy_near_300_K_eV": -0.03}}, "agreement_between_methods": {"the_level_lies": {"in the gap's lower half": "HSE06, DD-r²SCAN, HISS and r²SCAN"}, "the_lower_barrier_on_the_curves_is": {"the hole's": "HSE06, DD-r²SCAN, HISS and r²SCAN"}, "the_electron's_capture_is": {"inverted": "HSE06, DD-r²SCAN, HISS and r²SCAN"}, "the_hole's_capture_is": {"inverted": "HSE06, DD-r²SCAN and HISS", "not inverted": "r²SCAN"}, "range_of_λ_among_the_hybrids_as_percent_of_its_mean": 23}, "atoms_in_HSE06": {"orbital_that_takes_the_carrier": "By Löwdin's projections at x = 0.5 and one k-point, which can make like atoms differ, it has 61% on N3 (mostly p) and 5% on N4 (mostly p), and 6% on the half of the atoms that is furthest from the defect.", "bonds_and_near_distances_that_change_most_Å_from_0_to_-1": ["N3–Li1 2.437 → 2.016", "Li1–O1 2.006 → 2.155", "N3–Ga4 1.939 → 1.876", "N1–Li1 1.945 → 2.002", "N2–Li1 1.945 → 2.002", "Ga5–N3 1.943 → 1.886"], "columns": "atom | place at x = 0, in Å from the defect's middle | move to x = 1, in Å | moments at x = 0 and 1, in μB | Bader charges likewise", "nearest_atoms": ["Li1 | 0.85 0.49 0.22 | 0.05 0.03 0.25 | 0.02 0.00 | 0.88 0.88", "O1 | -0.85 -0.49 -0.22 | -0.02 -0.01 -0.01 | 0.00 0.00 | -1.39 -1.38", "N1 | 2.50 -0.46 -0.18 | 0.01 0.00 -0.02 | 0.02 0.00 | -1.74 -1.73", "N2 | 0.85 2.39 -0.18 | 0.01 0.01 -0.02 | 0.02 0.00 | -1.74 -1.73", "Ga1 | -2.37 0.52 0.46 | 0.01 0.00 0.01 | 0.00 0.00 | 1.74 1.74", "Ga2 | -0.74 -2.31 0.46 | 0.00 0.01 0.01 | 0.00 0.00 | 1.74 1.74", "Ga3 | -0.74 -0.43 -2.19 | 0.01 0.01 0.02 | 0.00 0.00 | 1.73 1.74", "N3 | 0.86 0.50 2.66 | -0.01 -0.01 -0.17 | 0.70 0.00 | -1.28 -1.73", "Ga4 | -0.78 -0.45 3.07 | 0.08 0.05 -0.02 | 0.02 0.00 | 1.69 1.68", "Ga5 | 2.51 -0.45 3.06 | -0.09 0.05 -0.02 | 0.02 0.00 | 1.69 1.68", "Ga6 | 0.86 2.40 3.06 | 0.00 -0.10 -0.02 | 0.02 0.00 | 1.69 1.68", "N4 | -0.74 -0.43 5.01 | -0.01 0.00 0.01 | 0.04 0.00 | -1.67 -1.69", "N5 | 0.86 2.34 5.01 | 0.00 0.00 0.01 | 0.04 0.00 | -1.67 -1.69"]}, "curves_in_HSE06": {"columns": "x | Q in u½Å | the cell's energy in eV above its own minimum, of Li_Ga–O_N(0) | of Li_Ga–O_N(-1). Brackets mark a point that the curve leaves out, as one charge's electrons are changing their state there or before it, and a dash one that wasn't obtained.", "points": ["-2.22 | -4.12 | 2.595 | 5.682", "-1.63 | -3.02 | 1.397 | 3.967", "-1.07 | -1.98 | 0.601 | 2.585", "-0.53 | -0.98 | 0.146 | 1.494", "0.00 | 0.00 | 0.000 | 0.685", "0.25 | 0.46 | 0.032 | 0.400", "0.50 | 0.93 | 0.124 | 0.185", "0.75 | 1.39 | 0.263 | 0.049", "1.00 | 1.86 | (0.411) | 0.000", "1.43 | 2.65 | (0.619) | 0.170", "1.79 | 3.32 | – | 0.647", "2.11 | 3.92 | – | 1.458", "2.40 | 4.46 | – | 2.673"]}, "host_crystal": {"primitive_cell_Å": ["3.1839 0.0000 0.0000", "-1.5920 2.7574 0.0000", "0.0000 0.0000 5.1846"], "supercell_matrix": [[3, -1, 1], [-2, -3, 2], [1, -2, -2]], "nearest_image_Å": 12.6, "means_over_directions_in_r²SCAN": {"optical_permittivity": 5.43, "static_permittivity": 9.95, "mean_longitudinal_optical_phonon_meV": 91}, "masses_of_one_band_and_valley_in_HSE06": {"electron": {"density_of_states": 0.2, "harmonic_mean": 0.2}, "hole": {"density_of_states": 1.4, "harmonic_mean": 0.51}}}, "run_times": ["HSE06 relaxation and search for lower electronic states in our DFT code, 3 runs (156 atoms): 22 to 27 s each on one H100.", "HSE06 in our DFT code: both charges' relaxations, the points of both curves, and the searches for lower electronic states (156 atoms): 166 s on one H100.", "HSE06 relaxation of the perfect supercell, and band edges in the primitive cell, in our DFT code (156 atoms): 16 s on one H200.", "HSE06 electron–phonon couplings with the band edges in our DFT code (156 atoms): 137 s on one H100.", "DD-r²SCAN in our DFT code: both charges' relaxations, the points of both curves, and the searches for lower electronic states (156 atoms): 234 s on one H100.", "DD-r²SCAN relaxation of the perfect supercell, and band edges in the primitive cell, in our DFT code (156 atoms): 14 s on one H200.", "HISS in our DFT code: both charges' relaxations, the points of both curves, and the searches for lower electronic states (156 atoms): 214 s on one H100.", "HISS relaxation of the perfect supercell, and band edges in the primitive cell, in our DFT code (156 atoms): 27 s on one H200.", "r²SCAN in our DFT code: both charges' relaxations, the points of both curves, and the searches for lower electronic states (156 atoms): 822 s on 32 vCPUs (Intel Xeon 6975P-C).", "r²SCAN relaxation of the perfect supercell, and band edges in the primitive cell, in our DFT code (156 atoms): 72 s on 32 vCPUs (Intel Xeon)."]}